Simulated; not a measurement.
{"formula": "Hf3ZrMn2", "space_group": "P4/mmm", "property": "magnetic ground state among collinear orders", "method": {"name": "r²SCAN", "program": "dft", "known_error": "On metals of V to Ni other than oxides and halides in our tests, it told rightly whether a magnet has a net moment or is an antiferromagnet in 82 of 96, made strong magnets' net moments 14% too large on average, and gave moments to 13 of 22 that have no magnetic order. Its competing phases and elements may have used any of our builds. Put on one zero, their energies agreed within 0.13 meV per atom in nine of ten, but about one magnetic run in fifty ended in another state."}, "notes": ["The moments are spins alone, and a site's is that within a sphere whose radius is about 0.4 of its atom's shortest bond.", "A label such as Hf2 counts that element's sites, in the structure's order.", "The values with spin–orbit coupling rest on a further run, with no atom moved and the spins started along c. All the others leave it out.", "Plain r²SCAN's moments in the antiferromagnetic metals that we tested were about right where the measured ones are large, but 1 to 2 μB too high where those are about 2 μB or less. Plain r²SCAN also gives moments, small or large, to many metals that have no magnetic order.", "r²SCAN's large moments on Mn made several metals' volumes over 5% too large in our tests."], "caution": "Some of these results are doubtful; see the notes after them.", "structure": {"cell": {"a": 3.108, "c": 12.236}, "sites": [["Hf", "1a", 0, 0, 0], ["Hf", "2g", 0, 0, 0.3108], ["Zr", "1d", 0.5, 0.5, 0.5], ["Mn", "2h", 0.5, 0.5, 0.1535]], "relaxed_in": "r²SCAN", "starting_structure": "a calculated one from the Alexandria database"}, "values": {"magnetic_order": "antiferromagnetic", "kind_of_order_is_decided_in_this_method": true, "net_moment_μB_per_formula_unit": 0.0, "site_moments_μB": {"Hf2": [0.18, -0.18], "Mn": [3.55, -3.55]}, "with_spin_orbit": {"sizes_of_spin_moments_μB": {"Hf": {"from": 0.0, "to": 0.18}, "Mn": 3.53}}, "without_it_on_the_same_k_points": {"sizes_of_spin_moments_μB": {"Hf": {"from": 0.0, "to": 0.19}, "Mn": 3.53}}, "list_of_orders": [{"order": "spins opposed in none of the Mn–Mn pairs at 3.20 Å, none at 3.55 Å and all at 8.00 Å", "energy_meV_per_magnetic_atom": -22}, {"order": "the ground state's order (spins opposed in none of the Mn–Mn pairs at 3.20 Å, all at 3.55 Å and all at 8.00 Å)", "energy_meV_per_magnetic_atom": -2.8}, {"order": "parallel spins", "energy_meV_per_magnetic_atom": 0}, {"order": "spins opposed in half of the Mn–Mn pairs at 3.20 Å, all at 3.55 Å and all at 8.00 Å", "energy_meV_per_magnetic_atom": 220}, {"order": "spins opposed in all of the Mn–Mn pairs at 3.20 Å, none at 3.55 Å and all at 8.00 Å", "energy_meV_per_magnetic_atom": 290}]}, "ground_state": {"method": "r²SCAN", "program": "dft", "energy_above_hull_meV_per_atom": 114}, "notes_on_the_results": {"notes": ["By their coarse meshes of k-points, the list's energies can be several meV off.", "Spins are parallel out to 3.11 Å, and opposed in all of the Mn–Mn pairs at 3.76 Å and in none at 4.39 Å. The spins form alternating (001) layers, 3.8 to 8.5 Å apart.", "This is the lowest state found from 29 collinear starts. The list's distances and energies, per Mn, are from rougher runs with fewer k-points, on one structure from earlier in the search, far from the final one. With the two compared states relaxed and with the full k-points, this state lies 45 meV per Mn below parallel spins. The order that is lowest in the list ends 22 meV per Mn above this one. The list leaves out further states, from +330 up.", "This order ends lower than in the list, after a relaxation that strains the crystal by up to 5.8% and shifts atoms by up to 0.05 Å."]}}